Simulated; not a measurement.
{"film": "amorphous In–Ga oxide (In:Ga = 1:5)", "defect": "one added H", "method": "Plane-wave PAW DFT in VASP 6.6.1, with the potentials In_d, Ga_d_GW, Zn, O and H, at 450 eV, in a periodic amorphous cell of about 72 metal atoms, made self-consistent at the one k-point (¼, ¼, ¼). Each run begins with a rough one in PBEsol, which in a charged cell gives a BRMIX warning, as it starts from neutral atoms. Every run is a single point at a structure that r²SCAN relaxed in our DFT code, in a cell that a learned potential had quenched. A defect's structure is a minimum from a search about one site. It needn't be the lowest there, nor its charge the stable one. The cell has one defect for about 100 O, and a uniform background cancels any charge. Its O are matched to the perfect film's by the least movement, which also names any vacant site, and a distance from the defect is from the nearest of that site and its H. The O K edge is the absorption of X-rays by one O's 1s electron, in the dipole approximation, as the mean of three polarisations. The cell is made self-consistent, without spin, with a whole 1s electron or half of one taken from that O and from the cell, in the meta-GGA r²SCAN or LAK. With that density held, the empty levels are found at four special k-points. A line's energy is its level, plus the cost in total energy of the whole hole in the same functional, plus one constant for each method, which puts crystalline ZnO's highest peak at 537.6 eV, the median of seven published spectra, which span 1.1 eV. Lines are Gaussians, 1 eV wide at half height, and there are no vibrations or excitations of a second electron. Everything is for 528 to 548 eV. The edge is where the cross-section first reaches 0.25 Mb, the mean energy is weighted by it, and a peak is a maximum that stands out by 3% of the highest. An initial-state shift is the depth of r²SCAN's 1s level with no hole, less the mean in the perfect cell. For that, the levels of the half of the atoms that lie furthest from the defect are aligned with the perfect cell's. The O is the hydroxyl's, or at a vacancy the one within 4 Å whose level the vacancy changes most, up or down. It's compared with the O at the same site of the perfect film. A film's spectrum would be the mean over all its O. The initial-state shifts aren't corrected for the charged defect's periodic images or background. In, Ga and Zn count as bonded to O within 2.65, 2.35 and 2.5 Å, and to H within 2.45, 2.2 and 2.25, and H to O within 1.3.", "film's_making": "The film is modelled by 8 cubic, periodic and stoichiometric cells of 180 atoms, with no surface and no hydrogen of their own. A learned potential cooled each from a melt, at 10 K/ps from 1,900 to 700 K, at no pressure. r²SCAN relaxed the cells to zero pressure, though a cube keeps a shear stress of about 1 GPa, and aged them: it put a vacancy (neutral, and +2) or a proton at each O, or a hydride beside each metal atom, relaxed, undid that and relaxed again, and kept any form that was over 0.04 eV lower with no O–O or metal–metal bond. A wider search can still find lower ones. A sputtered or ALD film isn't made so, and its structure may differ.", "known_errors": "At three sites in r²SCAN with a whole hole, a 3×3×3 mesh in place of the four k-points changed the cross-section by 1% on average, and moved the edge and peaks by at most 0.1 eV, though a faint peak can come or go. No larger cell was tried, and no second code has repeated a spectrum.", "lab_check": "Six measured peaks of crystalline β-Ga₂O₃, In₂O₃ and Mg(OH)₂ were compared with our nearest ones. On the scale that we had fixed beforehand, from the highest peaks of ZnO and MgO, r²SCAN's with a whole hole were 1.0 eV off on average, or 30% of the peaks' spacing, which misses our bar of 15%. That matched different peaks of MgO, so after seeing the spectra we set the scale here on ZnO alone. On it the miss is 0.5 eV (15%) with a whole hole in either functional, which is no fresh test. Half a hole does as well on the oxides, but gives no separate first peak in the hydroxide. The heights weren't checked, and we found no measured spectrum of a film like these or of a defect.", "series": "O K edges: added H atoms in amorphous In–Ga oxide (In:Ga = 1:5)", "cell": {"name": "cell 7, site 94", "atoms_with_no_defect": "In12 Ga60 O108", "side_Å": 12.94, "film's_density_g/cm³": 5.5}, "charge": "+1", "hydrogen_is": "a hydroxyl", "atoms_within_4_Å_of_the_defect_or_described_below,_by_their_numbers_in_this_cell,_xyz_in_Å": "H 180: 0.00 0.00 0.00; O 164: 0.62 0.09 0.75; O 81: -0.89 -0.33 -1.44; Ga 29: -2.30 0.17 -0.12; O 83: -1.50 1.79 0.09; In 9: 2.35 0.04 -0.50; O 95: -1.95 -1.01 1.22; Ga 70: -0.33 -0.92 2.34; In 7: -0.12 2.13 1.60; O 86: 1.23 1.65 -1.72; Ga 40: -0.06 -1.90 -2.01; Ga 51: -0.30 1.03 -2.65; O 94: 0.39 -2.58 1.62; O 116: 1.79 -1.51 -2.04; O 103: -0.81 0.82 3.08; O 99: 1.77 2.69 0.87; O 159: 2.94 -1.98 0.51; O 157: 1.39 -0.82 3.24; Ga 46: 1.23 3.37 -0.77; O 178: 0.19 -3.56 -1.23; O 171: -1.41 2.48 -2.53; Ga 16: 2.21 -2.23 2.28; Ga 37: -0.59 -3.87 0.75", "O": "atom 164", "is": "a hydroxyl's O", "neighbours_(and_how_many_O_each_metal_has)": "Ga at 2.10 Å (6 O), In at 2.13 Å (6 O), In at 2.33 Å (5 O); H at 0.980 Å", "from_the_defect_Å": 0.98, "in_the_perfect_film": "Ga at 1.93 Å (6 O), In at 2.04 Å (6 O), In at 2.13 Å (5 O)", "moved_from_there_Å": 0.15, "initial-state_shift_in_r²SCAN_eV": 0.82, "of_which_the_change_from_the_perfect_film_eV": 1.73, "absorption_in_the_perfect_film": {"cross-section_in_Mb_at_every_0.5_eV_from_528_eV": {"r²SCAN, whole hole": "0.00 0.00 0.00 0.00 0.02 0.09 0.19 0.35 0.50 0.58 0.55 0.48 0.46 0.55 0.69 0.79 0.71 0.57 0.54 0.68 0.85 0.87 0.90 1.00 0.98 0.87 0.75 0.57 0.40 0.32 0.28 0.28 0.32 0.33 0.34 0.35 0.34 0.31 0.31 0.30 0.29", "r²SCAN, half a hole": "0.00 0.00 0.00 0.01 0.05 0.12 0.21 0.33 0.52 0.68 0.62 0.52 0.45 0.49 0.66 0.81 0.71 0.54 0.57 0.75 0.88 0.93 1.04 1.09 1.14 1.20 1.11 0.88 0.63 0.47 0.39 0.39 0.40 0.40 0.40 0.39 0.37 0.38 0.37 0.34 0.32", "LAK, whole hole": "0.00 0.00 0.00 0.00 0.03 0.10 0.20 0.35 0.49 0.57 0.53 0.46 0.44 0.53 0.69 0.78 0.70 0.55 0.53 0.65 0.81 0.83 0.85 0.96 0.93 0.84 0.75 0.58 0.41 0.33 0.29 0.29 0.31 0.32 0.33 0.34 0.32 0.30 0.30 0.29 0.28"}, "peaks_in_eV_(and_Mb)": {"r²SCAN, whole hole": "532.6 (0.58), 535.5 (0.79), 539.6 (1.01), 545.6 (0.35)", "r²SCAN, half a hole": "532.6 (0.68), 535.6 (0.82), 540.5 (1.20)", "LAK, whole hole": "532.6 (0.57), 535.5 (0.78), 539.6 (0.97), 545.5 (0.34)"}, "edge_eV": {"r²SCAN, whole hole": 531.21, "r²SCAN, half a hole": 531.19, "LAK, whole hole": 531.17}, "mean_energy_eV": {"r²SCAN, whole hole": 538.66, "r²SCAN, half a hole": 538.98, "LAK, whole hole": 538.65}}, "absorption_with_the_defect": {"cross-section_in_Mb_at_every_0.5_eV_from_528_eV": {"r²SCAN, whole hole": "0.00 0.00 0.00 0.00 0.00 0.00 0.00 0.00 0.01 0.07 0.15 0.28 0.45 0.55 0.60 0.56 0.58 0.82 1.20 1.41 1.35 1.22 1.04 1.04 1.11 1.00 0.86 0.76 0.59 0.46 0.44 0.43 0.42 0.44 0.40 0.32 0.26 0.26 0.28 0.28 0.28", "r²SCAN, half a hole": "0.00 0.00 0.00 0.00 0.00 0.00 0.00 0.00 0.03 0.08 0.15 0.26 0.41 0.60 0.59 0.48 0.44 0.49 0.66 0.83 0.91 0.96 1.04 1.31 1.69 1.66 1.44 1.16 0.88 0.74 0.68 0.62 0.61 0.61 0.52 0.41 0.36 0.35 0.35 0.34 0.32", "LAK, whole hole": "0.00 0.00 0.00 0.00 0.00 0.00 0.00 0.00 0.01 0.06 0.14 0.25 0.41 0.52 0.59 0.57 0.57 0.77 1.17 1.42 1.37 1.27 1.05 0.94 1.01 0.98 0.84 0.75 0.63 0.48 0.44 0.44 0.41 0.42 0.42 0.34 0.28 0.26 0.27 0.28 0.28"}, "peaks_in_eV_(and_Mb)": {"r²SCAN, whole hole": "535.0 (0.60), 537.5 (1.41), 540.0 (1.11)", "r²SCAN, half a hole": "534.7 (0.63), 540.2 (1.73)", "LAK, whole hole": "535.1 (0.60), 537.6 (1.43), 540.2 (1.02)"}, "edge_eV": {"r²SCAN, whole hole": 533.4, "r²SCAN, half a hole": 533.45, "LAK, whole hole": 533.52}, "mean_energy_eV": {"r²SCAN, whole hole": 539.52, "r²SCAN, half a hole": 540.27, "LAK, whole hole": 539.57}}, "change_from_the_perfect_film_eV": {"edge": {"r²SCAN, whole hole": 2.2, "r²SCAN, half a hole": 2.26, "LAK, whole hole": 2.34}, "mean energy": {"r²SCAN, whole hole": 0.85, "r²SCAN, half a hole": 1.29, "LAK, whole hole": 0.92}}, "run_times": ["r²SCAN ground state, with core levels and field gradients, in VASP, 2 runs (180 to 181 atoms): 568 to 712 s each on 16 vCPUs (AMD EPYC, Intel Xeon).", "r²SCAN single point with a core hole, and its absorption at that density, in VASP, 2 runs (180 to 181 atoms): 2,261 to 2,466 s each on 16 vCPUs (Intel Xeon).", "r²SCAN single point with half a core hole, and its absorption at that density, in VASP, 2 runs (180 to 181 atoms): 2,082 to 3,483 s each on 16 vCPUs (AMD EPYC, Intel Xeon).", "LAK single point with a core hole, and its absorption at that density, in VASP, 2 runs (180 to 181 atoms): 2,077 to 3,030 s each on 16 vCPUs (AMD EPYC, Intel Xeon).", "LAK ground state, with core levels and field gradients, in VASP, 2 runs (180 to 181 atoms): 754 to 929 s each on 16 vCPUs (AMD EPYC, Intel Xeon)."]}